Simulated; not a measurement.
{"formula": "Ce2ZrS5", "space_group": "Pnma", "property": "relaxed structure and formation energy", "method": {"name": "r²SCAN", "program": "dft", "known_error": "On compounds other than oxides and halides in our tests, it missed measured formation enthalpies by 0.06 eV per atom and volumes by 1.6% on average."}, "notes": ["A learned potential took the relaxation's first steps, and DFT finished it. No distortion of lower symmetry was looked for, except any that an order of spins or orbitals brings, so the crystal may be unstable against one.", "The hull is built from a list of measured and predicted phases of these elements, in the same method. Most of those were relaxed by a learned potential and then loosely by DFT, which in a few left the potential's cell as it was.", "In our tests the cohesive energies of 22 transition metals missed by 0.4 eV per atom on average, and a compound carries its elements' errors in proportion.", "A label such as S1 counts that element's sites, in the structure's order.", "The formation energy is relative to fcc Ce, ω-Zr (lower in r²SCAN than its usual form) and orthorhombic S₈.", "Our list of phases has no other structure of this formula, so none was compared.", "r²SCAN leaves the 4f electron of trivalent Ce at the Fermi level, which can make an insulator a metal. A partly filled 4f shell has several states in r²SCAN, and a calculation can end in one that is up to 0.1 eV per atom above the lowest.", "Beside the open 4f shell of trivalent Ce, Eu or Yb, the gap in r²SCAN usually opens at the 4f levels, and was 4 to 8 times too narrow in our tests on five oxides.", "r²SCAN can choose the wrong magnetic order, or give one to a crystal that really has none.", "The moment on Ce is the spin alone, without the orbital moment, which opposes the spin and is usually larger."], "caution": "Some of these results are doubtful; see the notes after them.", "structure": {"cell": {"a": 11.577, "b": 8.107, "c": 7.412}, "sites": [["Ce", "8d", 0.1741, 0, 0.046], ["Zr", "4c", 0.0084, 0.25, 0.5738], ["S", "4c", 0.0037, 0.25, 0.944], ["S", "4c", 0.1882, 0.25, 0.3517], ["S", "4c", 0.2924, 0.25, 0.8306], ["S", "8d", 0.0802, 0.5348, 0.6714]], "relaxed_in": "r²SCAN", "before_relaxation": {"source": "a calculated one from the Materials Project", "space_group": "Pnma", "cell": {"a": 11.591, "b": 8.088, "c": 7.413}, "sites": [["Ce", "8d", 0.1743, 0.0002, 0.0457], ["Zr", "4c", 0.0084, 0.25, 0.574], ["S", "4c", 0.0039, 0.25, 0.9447], ["S", "4c", 0.1877, 0.25, 0.3514], ["S", "4c", 0.2925, 0.25, 0.8299], ["S", "8d", 0.0807, 0.5349, 0.6709]]}}, "values": {"formation_energy_eV_per_atom": -2.23, "energy_above_hull_meV_per_atom": 0, "cohesive_energy_eV_per_atom": 5.78, "band_gap_eV": 0.38, "gap_is_direct": true, "least_direct_gap_eV": 0.38, "density_g_per_cm3": 5.08, "volume_Å3_per_atom": 21.74, "magnetic_order": "ferromagnetic", "kind_of_order_is_decided_in_this_method": false, "net_moment_μB_per_formula_unit": 2.0, "dimensions_of_bonding": 3, "is_polar": false, "nearest_neighbours_Å": {"Zr–S": 2.56, "Ce–S": 2.89}, "neighbours": {"Ce": "9 S (8 at 2.89 to 3.04 and 1 at 3.62 Å)", "Zr": "7 S at 2.56 to 2.74 Å", "S1": "1 Zr at 2.74 Å and 4 Ce (2 at 2.89 and 2 at 2.93 Å)", "S2": "1 Zr at 2.65 Å and 4 Ce (2 at 2.95 and 2 at 3.04 Å)", "S3": "1 Zr at 2.60 Å and 4 Ce (2 at 2.92 and 2 at 2.95 Å)", "S4": "2 Zr at 2.56 and 2.72 Å (106° apart) and 3 Ce (1 at 2.99, 1 at 3.01 and 1 at 3.62 Å)"}, "lowest_mixture_of_other_formulas": [{"formula": "Ce2S3", "space_group": "Pnma", "share_of_atoms": 0.625, "formation_energy_eV_per_atom": -2.422, "structure_is_from": "the Materials Project"}, {"formula": "ZrS2", "space_group": "P-3m1", "share_of_atoms": 0.375, "formation_energy_eV_per_atom": -1.793, "structure_is_from": "the Materials Project"}], "energy_above_that_mixture_meV_per_atom": -43}, "notes_on_the_results": {"notes": ["The lowest orders that were compared lie within 1 meV per magnetic atom of each other, so in this method the crystal would order only below about 10 K, if at all, unless other pairs of spins couple more strongly.", "Through its 9 S, Ce shares faces with 5 Ce and 1 Zr, edges with 4 Zr, and corners with 8 Ce and 1 Zr. Through its 7 S, Zr shares faces with 2 Ce, edges with 8 Ce and 2 Zr, and corners with 2 Ce.", "The relaxed crystal is itself among the listed phases, one from the Materials Project, and the Materials Project or the COD lists a sample in its space group.", "The magnetic order is undecided, since the lowest states are too close to rank with confidence.", "The band gap is direct, at Γ. Both edges of the gap belong to the majority spin."]}, "run_times": {"relaxation_and_ground_state": ["The learned potential PET-MAD, first guess at the structure, which DFT may not use (32 atoms): 10 s on 4 vCPUs (Intel Xeon).", "r²SCAN single point, 42 runs (spin-polarised): from 4.4 min to 39 min (both of those: 32 atoms, 36 k-points, light settings) on 16 vCPUs, summing to 12 h.", "r²SCAN single point (32 atoms, 36 k-points, light settings): 1.7 min on 4 vCPUs (AMD EPYC).", "r²SCAN relaxation, 2 runs (32 atoms, 36 k-points, spin-polarised): 11 min (7 steps) and 23 min (4 steps) on 16 vCPUs (AMD EPYC).", "r²SCAN relaxation, 2 runs (32 atoms, spin-polarised): 29 min (36 k-points, 7 steps) and 39 min (72 k-points, 8 steps) on 32 vCPUs (AMD EPYC).", "r²SCAN single point, with its SCF unconverged, 4 runs (32 atoms, 36 k-points, spin-polarised, light settings): 7.7 to 11 min each on 16 vCPUs (AMD EPYC), summing to 37 min.", "r²SCAN relaxation, with its SCF unconverged, 3 runs (32 atoms, spin-polarised): from 6.4 min (36 k-points) to 7.4 min (72 k-points) on 16 vCPUs (AMD EPYC), summing to 20 min.", "r²SCAN single point with band energies, 2 runs (32 atoms, 72 k-points, spin-polarised): 18 min (bands at 4 k-points) and 23 min (bands at 72 k-points) on 16 vCPUs (AMD EPYC).", "Together these used 256 vCPU-hours."]}}